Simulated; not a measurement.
{"formula": "InAlVCl6", "space_group": "P-31c", "property": "refractive index and optical absorption", "method": {"name": "r²SCAN+U+rVV10 by independent particles, moved to HSE06's gap, without excitons, local fields, phonons or spin–orbit coupling", "program": "dft", "known_error": "We have no test on magnets, and in our tests on 54 other crystals with direct gaps over 1.2 eV, it missed the refractive index measured below the gap by 3% on average."}, "notes": ["In a magnet one shift for all transitions is crude, and those within an ion's own shell, which colour many such crystals, are missing.", "Spin–orbit coupling, which is left out, may change the gap and this spectrum.", "The onsets share the error of HSE06's gap. In our tests on 44 magnetic insulators of 3d metals, HSE06 missed the measured gap, mostly an edge of absorption, by 0.7 eV on average, and was usually too wide.", "The remaining notes are on the crystal's structure and ground state.", "In our tests on five chlorides and bromides, the gap in r²SCAN with a U was up to 1.5 eV too narrow.", "r²SCAN+U+rVV10 can choose the wrong magnetic order, or give one to a crystal that really has none."], "caution": "Some of these results are doubtful; see the notes after them.", "values": {"refractive_index_at_long_wavelengths": 1.85, "electronic_permittivity": 3.42, "refractive_index_at_589_nm": 1.9, "refractive_index_at_589_nm_by_polarisation": {"across c": 1.89, "along c": 1.91}, "birefringence_at_long_wavelengths": 0.017, "birefringence_at_589_nm": 0.018, "abbe_number": 25, "onset_of_direct_absorption_at_1_per_μm_eV": 3.93, "onset_above_band_gap_eV": 0.2, "onset_of_direct_absorption_at_10_per_μm_eV": 4.95, "direct_absorption_at_589_nm_per_μm": 0, "efficiency_of_an_ideal_solar_cell_0.5_μm_thick_by_direct_absorption_percent": 0.1}, "structure": {"cell": {"a": 6.244, "c": 14.018}, "sites": [["In", "2b", 0, 0, 0], ["Al", "2c", "1/3", "2/3", 0.25], ["V", "2d", "2/3", "1/3", 0.25], ["Cl", "12i", 0.018, 0.3735, 0.1537]], "relaxed_in": "r²SCAN+U+rVV10 (U = 1 eV on V)", "starting_structure": "a calculated one from the Alexandria database"}, "ground_state": {"method": "r²SCAN+U+rVV10", "program": "dft", "energy_above_hull_meV_per_atom": 52, "magnetic_order": "antiferromagnetic"}, "notes_on_the_results": {"notes": ["Every transition is moved up by 0.78 eV, which makes the least direct gap 3.76 eV, as in HSE06. The band gap in HSE06 is 3.73 eV, and without phonons nothing is absorbed between the two.", "The transition across r²SCAN+U+rVV10's least direct gap is weak: its Kane energy 2|p|²/m is 0.02 eV, as a mean over polarisations (0.03 across c and 0.00 along c). Several states lie at each end, and the Kane energy is summed over those at one end. The first transition at that point whose mean Kane energy is 1 eV or more lies 1.22 eV higher.", "Some polarisation reaches 1 per μm at 3.87 eV, and at 3.96 eV all of them do, a spread of 0.09 eV. By axis, it is first reached at 3.88 eV across c and 3.96 eV along c.", "Up to 11 eV, the mean ε₂, smoothed by 0.1 eV, has peaks of 0.45 at 4.4 eV, 3.3 at 5.4 eV and 3.7 at 7.6 eV.", "The order of its spins splits polarisations that the given structure makes alike, so the spread of the onsets is unsure, and the birefringence may owe something to that order."]}, "run_times": {"this_property": ["HSE06 single point with band energies (36 atoms, 6 k-points, bands at 7 k-points, spin-polarised): 3.5 min on 32 vCPUs (Intel Xeon).", "r²SCAN+U+rVV10 single point with independent-particle optics (36 atoms, 54 k-points, 332 bands, k·p interpolation between the k-points, spin-polarised): 5.3 min on 16 vCPUs (Intel Xeon).", "r²SCAN+U+rVV10 single point with independent-particle optics (36 atoms, 54 k-points, 1 k-point for the optics, 93 empty bands, spin-polarised): 2.5 min on 16 vCPUs (Intel Xeon).", "Together these used 3.9 vCPU-hours."]}}